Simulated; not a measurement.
{"formula": "Ti2VAu", "space_group": "P4/mmm", "property": "magnetocrystalline anisotropy and orbital moments", "method": {"name": "r²SCAN with spin–orbit coupling, in the projected form, by second variation, summed by tetrahedra", "program": "dft", "known_error": "On 20 ferromagnetic metals in our tests, given their measured structures and orders, it had the measured easy direction for 16 and the anisotropy constant within a factor of two for 10, but another order can reverse its sign. r²SCAN has no unique form for spins that can tilt. On 60 random magnets with small cells, in the DFT code but with smearing, older PAW data and coarser k-meshes, the spin–orbit part in its multicollinear form, which we trust less, differed from the projected form's by a median of 21%, and had the other sign for 6. In the projected form, second variation came within 10% of self-consistent runs for 56 of the 58 of those that had both."}, "notes": ["With so heavy an element, second variation can be a third off a self-consistent result.", "The anisotropy is for 0 K, and includes the dipolar energy. We haven't tested the orbital moments against measurements.", "The remaining notes are on the crystal's structure and ground state.", "r²SCAN can give a metal moments that are too large, or that the real one lacks, and can choose the wrong order."], "structure": {"cell": {"a": 3.203, "c": 6.296}, "sites": [["Ti", "2g", 0, 0, 0.2338], ["V", "1c", 0.5, 0.5, 0], ["Au", "1d", 0.5, 0.5, 0.5]], "relaxed_in": "r²SCAN", "starting_structure": "a calculated one from the Alexandria database"}, "values": {"anisotropy_constant_MJ_per_m3": -0.12, "anisotropy_energy_meV_per_magnetic_atom": -0.047, "easy_plane_at_right_angles_to": "c", "direction_is_clear_of_the_k_point_error": false, "orbital_moments_μB": {"spins along c": {"Ti": 0.012, "V": -0.02}, "spins along a": {"Ti": 0.003, "V": -0.021}}}, "ground_state": {"method": "r²SCAN", "program": "dft", "energy_above_hull_meV_per_atom": 40, "magnetic_order": "antiferromagnetic"}, "notes_on_the_results": {"notes": ["In the calculated order, spins are parallel out to 4.53 Å, and opposed in all of the V–V pairs at 6.30 Å and in none at 6.41 Å. The real crystal's pattern can be another.", "Spin–orbit coupling is added to the collinear state by second variation. In r²SCAN the spin moments within atomic spheres are Ti ±0.24, V ±1.54 μB.", "The spins come out lying in the plane at right angles to c. Along c they cost 0.047 meV per magnetic atom more, so K = −0.116 MJ/m³, to within about 0.099 from the k-points and how they are summed. K is too near its error, so which direction is easier isn't settled.", "In meV per magnetic atom, the energy along a less that along c is made of +0.056 from spin–orbit coupling in second variation with smearing, −0.080 from removing the smearing and −0.023 from the dipolar fields between the atoms (without a sample's shape). Half the change in each element's spin–orbit energy is Ti +0.005, V +0.006, Au +0.040. That splits what two elements cause together equally between them, and would add up to the first part if second order were exact. The shares leave out what removing the smearing adds, so they are at best a rough guide to which element causes the anisotropy.", "Orbital moments are means over a site's atoms, projected on orthogonalised (Löwdin) atomic orbitals, in second variation, and positive where parallel to the atom's spin.", "The dipolar part is summed over the spin density of the run without spin–orbit coupling. It leaves out each atom's field on itself, taking an atom to be all the points that lie nearest to it. With touching spheres as the atoms, it would be −0.0222 meV per magnetic atom, in place of −0.0227.", "In its projected form, r²SCAN sees the spin density only along the direction that is being tested, so a tilt of the spins away from that direction has no exchange field.", "The finest k-mesh has 7,776 points. The directions' energies are summed on it by tetrahedra, which have no smearing but converge more slowly with the k-mesh. The density, the spin and orbital moments and the elements' shares have a Gaussian smearing of 0.1 eV. The PAW data and the cutoff, of 462 eV, are the defaults of the DFT code."]}, "run_times": {"this_property": ["r²SCAN single point (8 atoms, 288 k-points, spin-polarised): 36 s on 4 vCPUs (Intel Xeon).", "NumPy and SciPy, dipolar sum over the spin density: 8 s on 4 vCPUs (Intel Xeon).", "r²SCAN single point with force-theorem magnetic anisotropy, continued from the converged state, 2 runs (8 atoms, 288 k-points, spin-polarised): 4.4 min (2,304-point k-mesh for the non-self-consistent bands) and 10 min (7,776-point k-mesh for the non-self-consistent bands) on 4 vCPUs (Intel Xeon).", "Together these used 62 vCPU-minutes."]}}